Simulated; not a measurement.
{"material": "amorphous La₂Si₂O₇", "defect": "Gd in place of La", "method": "These results are calculated by density functional theory, in the hybrid HSE06 unless a key names another functional. The film is modelled by 6 periodic cells, with no surface, which were chosen from 8 for a low energy, a wide gap and few dangling bonds. First the learned potential PET-MAD-S 1.6 quenched them from the melt at about 70 K/ps, with springs to keep hot anions from pairing. r²SCAN then aged each by keeping whichever of over 100 local disturbances lowered it, and r²SCAN+rVV10 relaxed it to zero stress. Plain r²SCAN then relaxed its atoms once more. Each site is a random La atom of a cell. The film only relaxes about the defect, and isn't melted or annealed with it, so an impurity that was there during growth may be bonded otherwise. Our plane-wave PAW DFT code relaxed each charge at fixed volume and spin, first in r²SCAN (500 eV) from distorted starts and from the neighbouring charges' structures, and then in HSE06 (450 eV) from the best of those, at Γ. Spin–orbit coupling and zero-point motion are left out. Charged cells have Kumagai and Oba's correction, and vertical levels that of Gake et al., both in our own code, with the film's dielectric constants from perturbation theory in r²SCAN, at Γ in one to three of its cells.", "known_error": "In our tests, mostly on vacancies, H and main-group guests in oxides and nitrides, a site's thermodynamic level in HSE06 moved by 0.05 eV in VASP at the same structures (root mean square), by 0.2 in a cell four times as large, and by 0.2 with 60% more starts, which moved a mean of six sites by 0.1. Most hardly moved, and a few by 1 eV or more. Those starts moved HSE06's vertical levels by 0.4 eV, and formation energies in both HSE06 and r²SCAN by 0.2, apart from two sites in Si₃N₄. Where we compared them, HSE06's gaps of such cells lay from about 1.5 eV under measured ones (SiO₂ and AlN) to about 1 over (Nb₂O₅), so whether a level near an edge is in a real film's gap isn't settled.", "check_against_measurements": "In HSE06, eleven vertical levels in amorphous oxides were 0.9 eV from measured absorption, photoemission and detrapping energies (root mean square), which misses our bar of 0.6, though an absorption also has the attraction that these leave out. The error in a change was 1.2 eV, against 2.1 for predicting none. HSE06's thermodynamic levels in two silicate glasses failed against redox potentials in melts: under 80% of pairs were in order, and changes were worse than predicting none. A melt compensates each charge and these cells don't, and the errors follow the defect's charge, by about 1 eV for each unit.", "warnings": ["Where a relaxed state has an unpaired hole on the film's anions, its spin was only tried parallel to the 4f shell's."], "definitions": "A level is the Fermi level at which two relaxed charges are equal in energy, whatever barrier lies between them. A vertical level keeps the atoms of its first charge, and has no attraction between electron and hole. Each method's edges are its own highest filled and lowest empty levels of the same cell with nothing added. They can be tail states, and they and the film's own traps can lie on the miscoordinated atoms that a fast quench leaves. U is the level at which a charge gains an electron less that at which it loses one. It is given only at sites where every carrier is on or beside the defect, and the spin on the Gd changes in both steps with no bond between anions made or broken, so its mean needn't be the difference of the mean levels. A carrier counts as spread if under about half of it lies in a sphere of 15 atoms' volume. So small a cell can't hold a shallow, hydrogen-like state. A state with no unpaired electron is spin-restricted. Each method has its own state of each charge, which is the lowest that it found, except that one with a spread carrier has to be 0.7 eV lower to count, and one with a carrier trapped elsewhere 0.5 eV. Charges that weren't tried can be lower, as the film itself can trap further carriers. A bond is any contact within 0.45 Å of the covalent radii's sum that no third atom bridges at over 80°. Formation energies have the Fermi level at the method's own valence edge, and exchange atoms with hcp Gd and double hcp La. They leave out what the glass itself gained, where undoing the defect shows a gain. If the Gd held all the change, its formal valence would be the charge plus 3. An atom's spin or share is that in its Voronoi cell.", "charges_tried": ["+1", "0", "−1"], "site": "6 of 6", "place_angstrom": [10.14, 1.26, 3.69], "bonds_of_the_La_that_was_there_in_r2scan": "O at 2.40, O at 2.44, O at 2.52, O at 2.54, O at 2.58, O at 2.58, O at 2.58, O at 2.72 Å", "the_host_cells_atoms_by_number_of_bonds_in_r2scan": {"La": {"6": 3, "7": 9, "8": 8}, "O": {"2": 5, "3": 45, "4": 20}, "Si": {"4": 20}}, "structure_before_relaxing_made_from_the_r2scan_host": {"lattice_angstrom": [[11.977, -0.311, 0.285], [-0.309, 11.547, -0.32], [0.277, -0.315, 11.584]], "positions_angstrom": {"La1": [6.48, 7.74, 9.42], "La2": [6.66, 2.02, 5.07], "La3": [6.73, 9.96, 1.28], "La4": [5.47, 8.17, 4.59], "La5": [9.79, 0.38, -0.18], "La6": [0.75, 9.2, 0.28], "La7": [9.28, 1.43, 8.03], "La8": [9.36, 7.27, 3.29], "La9": [0.95, -0.21, 9.03], "La10": [10.35, 4.17, 1.32], "La11": [0.18, 10.12, 3.99], "La12": [3.38, 5.8, 7.99], "La13": [4.55, 1.27, 8.06], "La14": [1.19, 6.81, 2.99], "La15": [9.71, 8.81, 7.21], "La16": [2.3, 3.26, 2.92], "La17": [10.43, 4.46, 5.61], "La18": [10.85, 5.68, 9.47], "La19": [4.13, 1.22, 0.53], "O20": [10.9, 0.72, 9.35], "O21": [4.3, 6.11, 5.93], "O22": [7.11, 6.42, 4.7], "O23": [6.88, 0.84, 7.22], "O24": [5.88, 3.31, 6.88], "O25": [1.76, 9.28, 9.64], "O26": [8.2, 0.31, 10.0], "O27": [4.76, 9.42, 2.6], "O28": [12.27, -0.19, 2.82], "O29": [6.24, 9.87, 10.7], "O30": [9.47, 3.77, 10.65], "O31": [1.03, 2.46, 6.84], "O32": [11.06, 7.54, 11.03], "O33": [10.6, 5.21, 3.43], "O34": [10.61, 9.65, 9.42], "O35": [6.36, 10.16, 8.28], "O36": [7.37, 7.7, 7.06], "O37": [9.0, 10.79, 2.36], "O38": [4.6, 4.47, 3.8], "O39": [3.07, 10.6, 7.9], "O40": [2.05, 1.42, 4.75], "O41": [12.03, 2.73, 4.66], "O42": [4.12, 8.09, 8.87], "O43": [1.0, 4.77, 1.53], "O44": [1.9, 1.77, 1.2], "O45": [6.54, 0.85, 1.4], "O46": [1.96, 8.95, 2.43], "O47": [4.11, 1.54, 3.18], "O48": [1.06, 5.03, 7.97], "O49": [8.48, 10.72, 6.93], "O50": [2.17, 5.01, 4.57], "O51": [11.52, 7.1, 7.72], "O52": [6.55, 3.22, 2.64], "O53": [7.26, 5.24, 10.86], "O54": [7.47, 9.0, 3.43], "O55": [11.27, 1.8, 1.48], "O56": [9.02, 2.71, 5.3], "O57": [3.42, 3.42, 8.47], "O58": [4.2, 3.59, 1.38], "O59": [4.5, 0.99, 5.71], "O60": [8.79, 9.69, -0.13], "O61": [8.8, 2.25, 1.72], "O62": [9.44, 6.7, 5.76], "O63": [9.03, 7.57, 9.39], "O64": [5.59, 0.6, 10.04], "O65": [7.43, 3.43, 8.99], "O66": [1.95, 6.67, 11.94], "O67": [12.51, -0.58, 11.76], "O68": [2.17, 8.09, 7.31], "O69": [0.2, 9.83, 6.65], "O70": [2.98, 1.52, 10.12], "O71": [0.68, 7.87, 5.06], "O72": [5.75, 5.52, 8.5], "O73": [10.85, 3.44, 7.93], "O74": [9.69, 9.52, 4.64], "O75": [3.6, 6.93, 3.56], "O76": [2.86, 10.77, 3.8], "O77": [0.92, 2.81, 9.33], "O78": [5.92, 5.64, 1.75], "O79": [5.99, 10.03, 5.71], "O80": [2.6, 4.29, 10.76], "O81": [3.07, 10.71, 0.98], "O82": [12.04, 4.78, 11.23], "O83": [7.89, 5.05, 6.98], "O84": [8.52, 6.01, 1.39], "O85": [11.41, 8.09, 2.69], "O86": [8.15, 0.09, 4.7], "O87": [11.52, 0.4, 5.7], "O88": [6.63, 7.78, 0.38], "O89": [7.19, 2.75, 11.6], "Si90": [0.62, 1.9, 5.38], "Si91": [2.9, 9.1, 8.48], "Si92": [7.22, 2.29, 1.43], "Si93": [6.64, 4.35, 7.83], "Si94": [7.87, 3.77, 10.53], "Si95": [0.68, 8.25, 6.63], "Si96": [6.78, -0.47, 9.98], "Si97": [7.84, 6.48, 6.12], "Si98": [3.25, 9.93, 2.38], "Si99": [8.46, 10.24, 3.81], "Si100": [5.3, 4.27, 2.32], "Si101": [7.05, 6.28, 0.76], "Si102": [0.5, 1.01, 1.19], "Si103": [1.53, 5.15, 11.66], "Si104": [9.93, 8.52, 10.4], "Si105": [0.46, 3.54, 7.94], "Si106": [3.66, 5.65, 4.53], "Si107": [6.85, 10.77, 6.81], "Si108": [3.55, 0.76, 4.46], "Si109": [2.51, 3.01, 9.75], "Gd110": [10.14, 1.26, 3.69]}}, "gap_in_hse06_ev": 5.77, "gap_in_r2scan_ev": 4.46, "levels": [{"charges": "+1/0", "above_valence_edge_in_hse06_ev": 1.3, "below_conduction_edge_in_hse06_ev": 4.47, "above_valence_edge_in_r2scan_ev": 0.52, "notes_on_hse06": ["Here the spin changes on the atoms beside the Gd, and hardly on the Gd itself."]}, {"charges": "0/−1", "above_valence_edge_in_hse06_ev": 4.99, "below_conduction_edge_in_hse06_ev": 0.78, "above_valence_edge_in_r2scan_ev": 4.08}], "vertical_levels": [{"from_charge": "+1", "to_charge": "0", "above_valence_edge_in_hse06_ev": 3.5, "below_conduction_edge_in_hse06_ev": 2.27}, {"from_charge": "−1", "to_charge": "0", "above_valence_edge_in_hse06_ev": 3.53, "below_conduction_edge_in_hse06_ev": 2.24}], "states_in_hse06": [{"charge": "+1", "unpaired_electrons": 8, "carriers": "on or beside the defect", "lowest_of_the_charges_tried_at_fermi_levels": "below 1.30 eV", "formation_energy_in_r2scan_ev": -0.43, "correction_included_in_hse06_ev": 0.11, "bonds_of_the_added_Gd": "O at 2.33, O at 2.33, O at 2.34, O at 2.43, O at 2.44, O at 2.53, O at 2.56, O at 2.70 Å", "atoms_with_most_spin": [{"atom": "Gd110", "spin": 6.99}, {"atom": "O37", "spin": 0.83, "from_the_added_atom_angstrom": 2.3, "bonds": "Gd at 2.33, La at 2.52, La at 2.65 Å"}, {"atom": "O86", "spin": 0.13, "from_the_added_atom_angstrom": 2.3, "bonds": "Si at 1.62, Gd at 2.34, La at 2.56 Å"}], "other_minima": [{"uncorrected_energy_over_this_in_hse06_ev": 0.23, "unpaired_electrons": 8}], "unpaired_electrons_tried_in_either_method": [8], "starts": {"HSE06": 3, "r²SCAN": 10}, "largest_force_ev_per_angstrom": 0.051, "relaxed_positions_of_atoms_that_moved_over_0.15_angstrom": {"La5": [9.76, 0.35, -0.02], "La7": [9.36, 1.62, 8.38], "La17": [10.41, 4.39, 5.47], "O20": [10.94, 0.8, 9.58], "O22": [7.05, 6.52, 4.79], "O23": [7.02, 0.87, 7.12], "O27": [4.75, 9.47, 2.76], "O31": [0.93, 2.59, 6.7], "O35": [6.49, 10.21, 8.21], "O36": [7.5, 7.61, 7.22], "O37": [8.89, 10.97, 2.08], "O41": [12.0, 2.68, 4.48], "O49": [8.81, 10.96, 7.15], "O56": [9.05, 2.69, 4.97], "O60": [8.87, 9.61, 0.03], "O74": [9.53, 9.52, 4.76], "O79": [6.94, 9.94, 5.63], "O86": [8.17, 0.1, 4.32], "Si99": [8.06, 10.08, 4.37], "Si107": [7.23, 10.9, 6.93], "Gd110": [10.19, 1.11, 3.68]}}, {"charge": "0", "unpaired_electrons": 7, "carriers": "on or beside the defect", "lowest_of_the_charges_tried_at_fermi_levels": "above 1.30 eV and below 4.99 eV", "formation_energy_in_r2scan_ev": 0.09, "bonds_of_the_added_Gd": "O at 2.27, O at 2.29, O at 2.39, O at 2.40, O at 2.42, O at 2.50, O at 2.54 Å", "atoms_with_most_spin": [{"atom": "Gd110", "spin": 6.99}], "unpaired_electrons_tried_in_either_method": [7], "starts": {"HSE06": 3, "r²SCAN": 14}, "largest_force_ev_per_angstrom": 0.044, "relaxed_positions_of_atoms_that_moved_over_0.15_angstrom": {"La7": [9.24, 1.43, 8.21], "O28": [12.51, -0.54, 2.6], "O31": [0.86, 2.39, 6.76], "O37": [9.14, 10.85, 2.42], "O55": [11.27, 1.65, 1.68], "O56": [8.97, 2.76, 5.07], "O87": [11.48, 0.38, 5.42]}}, {"charge": "−1", "unpaired_electrons": 8, "carriers": "on or beside the defect", "lowest_of_the_charges_tried_at_fermi_levels": "above 4.99 eV", "formation_energy_in_r2scan_ev": 4.17, "correction_included_in_hse06_ev": 0.11, "bonds_of_the_added_Gd": "O at 2.38, O at 2.40, O at 2.42, O at 2.45, O at 2.46, O at 2.57, O at 2.61 Å", "atoms_with_most_spin": [{"atom": "Gd110", "spin": 7.32}, {"atom": "La10", "spin": 0.17, "from_the_added_atom_angstrom": 3.6, "bonds": "O at 2.37, O at 2.44, O at 2.51, O at 2.61, O at 2.64, O at 2.64, O at 2.70 Å"}, {"atom": "La17", "spin": 0.14, "from_the_added_atom_angstrom": 3.5, "bonds": "O at 2.28, O at 2.33, O at 2.48, O at 2.49, O at 2.64, O at 2.97 Å"}], "unpaired_electrons_tried_in_either_method": [8], "starts": {"HSE06": 2, "r²SCAN": 11}, "largest_force_ev_per_angstrom": 0.037, "relaxed_positions_of_atoms_that_moved_over_0.15_angstrom": {"La10": [10.34, 4.1, 1.48], "La17": [10.33, 4.36, 5.47], "O28": [12.49, -0.52, 2.62], "O33": [10.73, 5.39, 3.42], "O55": [11.26, 1.66, 1.68], "O56": [8.97, 2.53, 5.53], "O87": [11.49, 0.39, 5.5]}}]}